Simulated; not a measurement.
{"material": "amorphous SiO₂/largely crystalline HfO₂ with an oxide layer of 75% Nb and 25% Sc", "family": "dipole layers between amorphous silica and largely crystalline hafnia", "design": {"dopant": "Sc", "codopant": "Nb", "share": 75}, "added_cations_1e14_per_cm2": {"Nb": 5.44, "Sc": 1.81}, "method": "Learned potentials made this structure. NEP89 quenched the two films, and PET-MAD relaxed them, and then, with every mass set to 25 u, melted the middle of the stack at 5000 K, held it at 3200 K for 4.5 ps, cooled it to 1400 K in 9 ps and then to 100 K, and relaxed it. r²SCAN at 500 eV (PAW, Γ point, dipole correction) then relaxed it for up to 12 steps, towards 0.12 eV/Å. Atoms tagged 0 stayed where the potentials put them, and those tagged 2 moved as one body. The undoped stacks' and crystalline oxides' values were calculated beforehand in the DFT code, with the same PAW files. A threshold shift is the vacuum step of a blank, which is the same stack with a layer of HfO₂, less this stack's.", "check_against_measurements": "This method missed its check: for six elements, differences between mean shifts were 0.32 V off, where 0.25 was allowed and predicting no change gives 0.44. That supports a large change's direction, and not its size. The other quantities are unchecked. No measured shift was compared for Nb. Measured with Sc alone, in other stacks: −0.05 V for a whole film of its oxide, with fixed charge taken out (Adachi et al., ECS Transactions 11(4), 157, 2007).", "limits": "There is no silicon channel, gate metal or fixed charge, and the layer was put at the interface by hand. The potentials have no explicit long-range electrostatics. PET-MAD's energies favour large dipoles more than r²SCAN's do, so it probably exaggerates differences between layers. The slab's free faces can set its gap. The melt's height is fixed by an assumed volume for each oxide, which the added thickness mostly repeats.", "note": "This is one small glass. Its step scatters from glass to glass by 0.6 to 1.2 V, depending on the layer, so only the mean of many is a prediction. A state's shares are as the DFT code divides it among the atoms, and another division would give other shares.", "zero_of_the_shifts": "The blank only adds HfO₂ to HfO₂, which should shift nothing, yet its vacuum step lies 0.26 ± 0.05 V from that of the stack with no layer, for an unknown cause. So the zero of these shifts is unsure by about that much, and those from the blank were mostly more negative than the measured ones. This layer's mean shift is negative from the blank and positive from the stack with no layer, so the calculation doesn't show which way it moves a threshold.", "threshold_shift_of_all_cells_V": {"mean": -0.205, "standard_error": 0.066, "cells": 126, "mean_from_the_stack_with_no_layer": 0.056}, "r2SCAN": {"vacuum_step_hafnia_less_silica_eV": -1.315, "slab_gap_eV": 2.916, "highest_filled_state_shares": {"Si": 0.0, "O": 0.94, "Hf": 0.06, "Sc": 0.0, "Nb": 0.0}, "lowest_empty_state_shares": {"Si": 0.0, "O": 0.3, "Hf": 0.04, "Sc": 0.01, "Nb": 0.64}, "threshold_shift_V": 0.154, "largest_force_left_eV_per_angstrom": 0.086, "dopants": {"Nb": {"effective_coordination_number": 4.83, "oxygen_bond_angstrom": 1.926, "share_of_its_oxygens_on_Si": 0.29, "share_of_its_oxygens_on_Hf": 0.61}, "Sc": {"effective_coordination_number": 5.26, "oxygen_bond_angstrom": 2.083, "share_of_its_oxygens_on_Si": 0.18, "share_of_its_oxygens_on_Hf": 0.55}}, "Si_O_Si_bridges": 42, "oxygens_on_one_Si": 12, "O_O_bonds": 0}, "structure_from_the_learned_potentials": {"cell_angstrom": [10.5, 10.5, 30.0], "elements": "Si Si O O Si O Si O Si Si O O O O O O Si O O Si O O Si O O O O O Si O O O O Si O O Si Si O O Si O Si Si O O Si Si O O O O O O Si O O O O O O O Si O O Si O Si Si O O Si O O O O O O Hf O Hf O O O Hf O O O O O O O Hf O O Hf O O O Hf O Hf Hf Hf Hf O Hf O Hf Hf O Hf O O O O O Hf O O Hf Hf O O Hf Hf O O O O O O O O O Hf Hf O O O Hf O Hf Hf O Sc O O O Nb O O O O Sc Nb O O O Nb O O O O Nb Nb O Nb O O", "tags": "01010000111000011101111001001111111001100001110001010110001110011110111022211112211121111122122211112122122121122121211221212111121112221121111211111111111111111111111111", "positions_angstrom": [[4.026, 0.804, 6.336], [7.932, 3.946, 12.008], [7.85, 9.579, 5.49], [6.647, 7.373, 10.12], [6.425, 9.243, 6.248], [7.815, 1.216, 8.704], [9.622, 6.257, 6.165], [5.628, 2.714, 8.983], [3.269, 8.637, 12.297], [2.719, 2.427, 11.086], [1.202, 5.586, 12.249], [0.784, 2.546, 5.645], [5.471, 4.987, 5.696], [0.204, 5.222, 5.465], [9.85, 6.064, 7.784], [2.798, 7.687, 11.086], [6.818, 1.956, 9.815], [2.177, 9.336, 9.133], [6.724, 6.075, 7.757], [5.705, 6.596, 9.056], [0.057, 4.562, 10.046], [3.463, 3.614, 10.296], [0.429, 4.299, 11.614], [9.876, 7.841, 5.818], [8.093, 5.905, 5.656], [4.482, 9.544, 11.737], [2.8, 4.302, 5.584], [1.184, 4.244, 7.658], [7.253, 7.057, 11.611], [6.073, 0.95, 10.864], [4.232, 7.37, 8.836], [2.052, 1.489, 9.933], [7.187, 3.231, 13.293], [4.65, 3.962, 9.27], [5.401, 5.227, 9.884], [3.598, 0.368, 7.87], [8.024, 10.09, 8.614], [2.668, 7.776, 9.427], [6.357, 7.797, 12.737], [4.524, 2.376, 6.18], [1.084, 0.961, 5.948], [5.212, 10.276, 5.864], [9.383, 9.387, 6.06], [8.972, 9.313, 11.553], [3.002, 6.231, 16.012], [3.771, 1.617, 11.994], [1.238, 4.073, 6.046], [2.177, 0.593, 8.658], [4.113, 4.438, 7.837], [5.644, 0.428, 13.554], [6.049, 7.687, 5.849], [2.27, 9.742, 12.914], [2.629, 0.649, 5.468], [8.455, 9.658, 10.074], [8.016, 6.492, 15.697], [6.734, 9.429, 7.85], [9.28, 9.691, 7.665], [1.032, 0.646, 7.536], [7.65, 3.055, 10.681], [1.44, 3.045, 11.846], [1.607, 6.541, 9.019], [10.432, 10.447, 5.367], [4.257, 4.004, 6.28], [8.105, 10.097, 12.645], [9.525, 3.967, 12.33], [0.726, 9.937, 13.31], [10.49, 9.805, 11.862], [0.467, 5.274, 8.678], [5.028, 0.554, 12.066], [1.018, 5.04, 17.943], [0.655, 0.837, 14.162], [6.55, 6.152, 6.163], [5.377, 9.758, 23.821], [7.842, 8.338, 22.479], [2.827, 9.881, 23.934], [8.269, 4.967, 15.184], [10.17, 2.794, 16.119], [3.9, 1.092, 18.015], [3.95, 8.101, 15.839], [10.35, 9.909, 23.977], [9.678, 1.335, 23.624], [8.816, 1.234, 18.369], [0.085, 8.2, 21.866], [6.459, 2.355, 19.641], [9.446, 4.672, 23.492], [3.946, 6.392, 19.885], [1.095, 3.022, 20.26], [6.542, 4.606, 18.755], [5.503, 4.936, 15.218], [0.074, 4.864, 21.84], [2.938, 6.539, 23.862], [7.867, 4.486, 22.308], [4.837, 1.175, 19.83], [0.442, 2.998, 23.771], [8.311, 6.364, 23.952], [6.598, 9.943, 22.251], [7.516, 2.877, 16.661], [9.231, 8.886, 17.995], [5.317, 4.837, 21.859], [10.479, 4.75, 19.725], [5.406, 1.282, 22.016], [2.403, 10.107, 18.266], [4.082, 8.221, 23.373], [1.772, 2.994, 22.245], [6.91, 9.288, 13.967], [2.594, 8.248, 21.958], [1.483, 9.944, 22.328], [6.56, 6.595, 20.375], [4.134, 1.035, 23.625], [10.415, 1.324, 19.776], [3.799, 4.629, 17.981], [9.504, 8.014, 23.529], [0.251, 6.424, 23.833], [1.306, 6.429, 20.116], [2.672, 4.786, 22.018], [2.436, 2.522, 15.939], [5.659, 1.725, 24.633], [4.849, 4.538, 19.875], [0.097, 1.164, 21.914], [8.529, 2.944, 24.333], [6.808, 6.313, 22.435], [7.612, 6.348, 18.642], [7.917, 0.854, 22.904], [3.92, 2.863, 20.288], [4.201, 4.922, 23.527], [5.094, 8.135, 19.706], [9.296, 6.63, 19.762], [8.949, 4.673, 18.146], [8.123, 7.71, 14.675], [3.358, 2.999, 23.696], [5.573, 9.129, 15.554], [4.086, 7.832, 17.826], [6.848, 6.517, 16.768], [5.43, 6.751, 23.809], [2.612, 1.13, 22.104], [1.565, 6.448, 22.264], [2.571, 6.37, 18.336], [5.25, 8.326, 21.736], [5.89, 4.277, 24.313], [1.138, 1.228, 18.112], [3.772, 4.084, 16.032], [6.799, 8.293, 18.575], [10.452, 8.314, 19.674], [6.719, 2.792, 23.394], [3.098, 4.436, 14.061], [4.937, 0.582, 16.359], [8.764, 7.696, 11.66], [9.151, 3.061, 19.993], [6.418, 0.383, 17.711], [0.895, 1.493, 15.981], [9.421, 6.842, 16.546], [7.394, 5.457, 11.876], [3.127, 9.839, 16.278], [3.363, 7.617, 13.672], [10.174, 4.809, 16.421], [9.644, 8.868, 15.916], [6.405, 10.12, 20.229], [8.334, 10.041, 15.526], [0.674, 5.604, 14.898], [7.83, 2.987, 18.551], [0.476, 10.08, 16.469], [9.116, 10.008, 20.187], [1.467, 8.199, 18.257], [3.836, 9.78, 19.747], [7.761, 10.011, 18.702], [2.117, 5.922, 13.889], [5.14, 2.516, 15.661], [6.72, 3.594, 15.094], [0.207, 8.714, 14.277], [1.192, 10.062, 20.134]]}, "structure_after_r2SCAN": {"cell_angstrom": [10.5, 10.5, 30.0], "elements": "Si Si O O Si O Si O Si Si O O O O O O Si O O Si O O Si O O O O O Si O O O O Si O O Si Si O O Si O Si Si O O Si Si O O O O O O Si O O O O O O O Si O O Si O Si Si O O Si O O O O O O Hf O Hf O O O Hf O O O O O O O Hf O O Hf O O O Hf O Hf Hf Hf Hf O Hf O Hf Hf O Hf O O O O O Hf O O Hf Hf O O Hf Hf O O O O O O O O O Hf Hf O O O Hf O Hf Hf O Sc O O O Nb O O O O Sc Nb O O O Nb O O O O Nb Nb O Nb O O", "tags": "01010000111000011101111001001111111001100001110001010110001110011110111022211112211121111122122211112122122121122121211221212111121112221121111211111111111111111111111111", "positions_angstrom": [[4.026, 0.804, 6.336], [7.926, 3.936, 11.92], [7.85, 9.579, 5.49], [6.609, 7.385, 10.087], [6.425, 9.243, 6.248], [7.815, 1.216, 8.704], [9.622, 6.257, 6.165], [5.628, 2.714, 8.983], [3.32, 8.657, 12.194], [2.713, 2.431, 11.086], [1.134, 5.622, 12.102], [0.784, 2.546, 5.645], [5.471, 4.987, 5.696], [0.204, 5.222, 5.465], [9.85, 6.064, 7.784], [2.882, 7.672, 11.01], [6.834, 1.975, 9.794], [2.172, 9.328, 9.108], [6.724, 6.075, 7.757], [5.684, 6.59, 9.025], [0.014, 4.512, 9.999], [3.453, 3.606, 10.282], [0.392, 4.279, 11.563], [9.876, 7.841, 5.818], [8.093, 5.905, 5.656], [4.547, 9.586, 11.707], [2.8, 4.302, 5.584], [1.184, 4.244, 7.658], [7.214, 7.028, 11.563], [6.111, 1.021, 10.905], [4.223, 7.36, 8.753], [2.062, 1.467, 9.948], [7.096, 3.158, 13.101], [4.646, 3.96, 9.267], [5.377, 5.236, 9.878], [3.598, 0.368, 7.87], [8.024, 10.09, 8.614], [2.674, 7.768, 9.364], [6.301, 7.738, 12.696], [4.524, 2.376, 6.18], [1.084, 0.961, 5.948], [5.212, 10.276, 5.864], [9.383, 9.387, 6.06], [8.944, 9.262, 11.518], [2.88, 6.234, 15.819], [3.774, 1.647, 12.014], [1.238, 4.073, 6.046], [2.177, 0.593, 8.658], [4.113, 4.438, 7.837], [5.633, 0.454, 13.582], [6.049, 7.687, 5.849], [2.282, 9.751, 12.749], [2.629, 0.649, 5.468], [8.406, 9.63, 10.064], [8.018, 6.398, 15.442], [6.734, 9.429, 7.85], [9.28, 9.691, 7.665], [1.032, 0.646, 7.536], [7.716, 3.097, 10.558], [1.423, 3.05, 11.828], [1.602, 6.529, 9.017], [10.432, 10.447, 5.367], [4.257, 4.004, 6.28], [8.082, 10.062, 12.602], [9.503, 3.946, 12.306], [0.746, 9.817, 13.205], [10.47, 9.714, 11.783], [0.467, 5.274, 8.678], [5.048, 0.606, 12.074], [0.925, 4.916, 17.722], [0.596, 0.712, 14.04], [6.55, 6.152, 6.163], [5.239, 9.651, 23.572], [7.705, 8.232, 22.229], [2.69, 9.775, 23.685], [8.197, 4.86, 14.961], [10.054, 2.627, 15.956], [3.8, 0.963, 17.774], [3.852, 8.089, 15.638], [10.212, 9.802, 23.728], [9.541, 1.228, 23.375], [8.73, 1.112, 18.131], [-0.057, 8.083, 21.625], [6.378, 2.318, 19.452], [9.308, 4.566, 23.242], [3.826, 6.312, 19.633], [0.986, 2.91, 20.013], [6.444, 4.518, 18.416], [5.435, 4.906, 15.033], [-0.059, 4.754, 21.592], [2.801, 6.432, 23.612], [7.729, 4.38, 22.058], [4.756, 1.111, 19.569], [0.304, 2.891, 23.521], [8.174, 6.258, 23.703], [6.461, 9.836, 22.002], [7.433, 2.752, 16.404], [9.079, 8.685, 17.779], [5.182, 4.74, 21.61], [10.365, 4.626, 19.483], [5.269, 1.176, 21.766], [2.357, 9.946, 18.066], [3.944, 8.114, 23.123], [1.634, 2.887, 21.996], [6.892, 9.229, 13.905], [2.457, 8.141, 21.709], [1.346, 9.838, 22.078], [6.413, 6.449, 20.098], [3.996, 0.928, 23.376], [10.317, 1.205, 19.52], [3.712, 4.595, 17.731], [9.366, 7.907, 23.28], [0.114, 6.318, 23.584], [1.181, 6.328, 19.874], [2.534, 4.679, 21.768], [2.33, 2.519, 15.71], [5.522, 1.618, 24.383], [4.784, 4.473, 19.596], [-0.045, 1.052, 21.662], [8.392, 2.838, 24.084], [6.67, 6.206, 22.185], [7.516, 6.264, 18.383], [7.78, 0.748, 22.654], [3.841, 2.802, 19.988], [4.064, 4.815, 23.277], [4.956, 8.047, 19.483], [9.169, 6.501, 19.543], [8.847, 4.554, 17.913], [8.177, 7.634, 14.448], [3.22, 2.892, 23.446], [5.505, 9.074, 15.437], [3.85, 7.913, 17.664], [6.836, 6.508, 16.497], [5.292, 6.644, 23.559], [2.474, 1.023, 21.854], [1.427, 6.342, 22.014], [2.433, 6.29, 18.111], [5.138, 8.206, 21.5], [5.752, 4.171, 24.063], [1.099, 1.104, 17.903], [3.672, 4.064, 15.783], [6.638, 8.202, 18.344], [10.314, 8.192, 19.439], [6.581, 2.685, 23.144], [3.091, 4.5, 13.804], [4.843, 0.539, 16.089], [8.726, 7.654, 11.62], [9.053, 2.936, 19.737], [6.312, 0.363, 17.505], [0.848, 1.405, 15.831], [9.42, 6.69, 16.307], [7.374, 5.437, 11.817], [3.004, 9.823, 15.989], [3.368, 7.64, 13.555], [10.096, 4.64, 16.193], [9.638, 8.726, 15.766], [6.316, 10.047, 19.984], [8.292, 9.893, 15.427], [0.65, 5.407, 14.715], [7.73, 2.878, 18.296], [0.386, 9.979, 16.318], [8.999, 9.884, 19.926], [1.286, 8.078, 17.992], [3.735, 9.727, 19.597], [7.637, 9.905, 18.449], [2.048, 5.95, 13.73], [5.014, 2.503, 15.489], [6.611, 3.53, 14.888], [0.319, 8.541, 14.153], [1.077, 9.924, 19.892]]}, "run_times": ["melt and quench of 2 cells with the learned potential PET-MAD, 64 runs (170 atoms): 2,147 to 6,907 s each on 4 vCPUs (AMD EPYC, Intel Xeon).", "r²SCAN relaxation, 126 runs (170 atoms): 148 to 974 s each on 16 vCPUs (AMD EPYC, Intel Xeon).", "HSE06 single point, 4 runs (170 atoms): 543 to 800 s each on 16 vCPUs (AMD EPYC, Intel Xeon)."]}